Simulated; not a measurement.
{"formula": "VRuB", "space_group": "P-62m", "property": "optical response and colour of a metal", "method": {"name": "r²SCAN", "program": "dft", "known_error": "In our tests on 21 metals, its reflectance near 633 nm missed the measured one by 4 percentage points in the median, but by 19 to 28 in copper, TiN and AuAl₂, and in an earlier test by 38 in VN."}, "notes": ["The spectrum is that of independent particles, without local fields or spin–orbit coupling. The free electrons' damping isn't calculated, but taken as 0.1 eV. The transitions between bands are smeared by 0.1 eV, and their lifetimes, which would smooth peaks and dips, are left out.", "A reflectance is a flat surface's at normal incidence, and the colour is that of its mirror reflection in daylight. They and ε are means over polarisations. The film is free-standing and has that mean ε, and the sunlight is AM1.5G. The sphere is far smaller than the wavelength, and a value for a range is a mean over photon energy.", "These are the figures of the magnetic order that is given, and can change much with that order. The plasma energy and colour can be far off if the moments are false.", "The lowest plasmon is taken as the first energy at which ε₁ rises through zero with an ε₂ under 2, or under 5 if that zero is sharp. The strongest peak of energy loss can lie far higher. Over 8 eV ε₁ often grazes zero, so the plasmon can be many eV wide, and another zero could have counted. Its energy hasn't been tested against measurement."], "caution": "The crystal's structure or ground state is in some doubt; see the notes after the results.", "structure": {"cell": {"a": 6.191, "c": 2.912}, "sites": [["V", "3f", 0.4077, 0, 0], ["Ru", "3g", 0.7423, 0, 0.5], ["B", "1a", 0, 0, 0], ["B", "2d", "1/3", "2/3", 0.5]], "relaxed_in": "r²SCAN", "starting_structure": "a guess, made by putting other elements into a known structure and scaling its cell"}, "values": {"unscreened_plasma_energy_of_free_electrons_eV": 2.72, "least_unscreened_plasma_energy_over_polarisations_eV": 2.12, "polarisation_of_plasmon_and_onset": "along c", "lowest_plasmon_eV": 11.27, "interband_onset_eV": null, "reflectance_percent": {"450 nm": 60, "550 nm": 59, "633 nm": 55, "650 nm": 55}, "permittivity_at_633_nm": {"ε1": 21, "ε2": 29}, "interband_ε2": {"0.5 eV": 61, "0.75 eV": 37, "1 eV": 26, "1.25 eV": 22, "1.5 eV": 23, "2 eV": 29, "3 eV": 31, "5 eV": 11}, "colour_CIELAB": {"L*": 81, "a*": -2, "b*": -1, "C*": 3}, "sunlight_absorbed_by_an_opaque_piece_percent": 43, "daylight_through_a_10_nm_film_percent": 11, "width_of_hyperbolic_range_eV": 0.0, "absorption_of_a_small_sphere_in_water_um2_per_um3": {"400 to 700 nm": 6.5, "700 to 1350 nm": 3.1}, "mean_interband_ε2_from_800_to_2500_nm": 31}, "ground_state": {"method": "r²SCAN", "program": "dft", "energy_above_hull_meV_per_atom": 94, "magnetic_order": "ferromagnetic", "kind_of_order_is_decided_in_this_method": false}, "notes_on_the_results": {"notes": ["The free electrons' plasma energy is 2.72 eV (2.1 across c and 3.6 along c). The plasmon is given for light polarised along c, where the crystal conducts best. That polarisation's ε₁ first rises through zero at 0.95 eV, but with an ε₂ of 34 that is too damped to count as a plasmon. The lowest zero that is sharp, or has little loss, is the plasmon at 11.27 eV.", "Up to 8 eV, the mean ε₂ of the transitions between bands has a local peak of 39 at 2.4 eV. For light polarised along c, the ε₂ of the transitions between bands is already over 1 at 0.3 eV, the lowest energy that is looked at, so no onset is given. A clear window, in which it stays under 1 just above the plasmon, is looked for only where the plasmon lies under 5 eV.", "At 633 nm, depending on the polarisation, it reflects 56% across c and 54% along c, a contrast of 2 points.", "The absorption of a small sphere of it in water has no strong, clear peak between 0.5 and 5 eV, but rises to 48 μm² per μm³ by 5 eV. The sphere's plasmon needs ε₁ near −3.5 and a small ε₂.", "From 0.3 eV, the lowest energy that is looked at, to 0.94 eV, ε₁ is negative for one polarisation and positive for another, and that is the widest of several such stretches. But to count as hyperbolic it has to be larger in size than ε₂ in both, and no such range is 0.05 eV wide. Within that stretch it comes nearest at 0.36 eV, where ε is 26 + 74i across c and −54 + 111i along c.", "The remaining notes are on the crystal's structure and ground state.", "The magnetic order is undecided, since the lowest states are too close to rank with confidence. DFT often gives a metal weak moments that the real one lacks, so this one's may not be real."]}, "run_times": {"this_property": ["r²SCAN single point with independent-particle optics (9 atoms, 1,088 k-points, 114 bands, k·p interpolation between the k-points, spin-polarised): 2.8 min on 4 vCPUs (AMD EPYC)."]}}